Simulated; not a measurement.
{"formula": "Li2CaThTe4", "space_group": "P2/m", "property": "electric field gradients and quadrupole couplings", "method": {"name": "r²SCAN+rVV10", "program": "dft", "known_error": "In our tests on 74 crystals, 83 quadrupole couplings of various elements lay typically 10% from the measured ones, and within 25% four times in five, though small ones can be far off."}, "notes": ["The gradients are for atoms at rest. Vzz is the tensor's principal value of largest size. A coupling is the size of eQVzz/h, for the isotope's tabulated quadrupole moment Q (Stone, IAEA, INDC(NDS)-0833, 2021). A site's number counts its element's sites in the structure's order.", "Spin–orbit coupling is left out, which can move the gradients at and beside Th and Te. In our tests it moved some heavy elements' by next to nothing, and Bi's in Bi₂Se₃ by over half.", "We haven't compared a gradient at Th with measurement, so the known error doesn't cover it.", "The remaining notes are on the crystal's structure and ground state.", "The gap in r²SCAN+rVV10 is typically 20 to 30% too narrow, by our tests.", "With spin–orbit coupling a gap in r²SCAN+rVV10 is usually too narrow, so it needn't be nearer the real one than the gap without."], "structure": {"cell": {"a": 7.447, "b": 4.463, "c": 7.626, "beta": 109.39}, "sites": [["Li", "1a", 0, 0, 0], ["Li", "1f", 0, 0.5, 0.5], ["Ca", "1e", 0.5, 0.5, 0], ["Th", "1g", 0.5, 0, 0.5], ["Te", "2m", 0.2422, 0, 0.7451], ["Te", "2n", 0.2389, 0.5, 0.2511]], "relaxed_in": "r²SCAN+rVV10", "starting_structure": "a calculated one from the Alexandria database"}, "values": {"sites": {"Li1": {"Vzz_1e21_V_per_m2": -0.043, "asymmetry": 0.16, "Vzz_axis": "towards a neighbouring Te", "isotope": "7Li", "quadrupole_coupling_size_MHz": 0.042, "highest_NQR_line_MHz": 0.021}, "Li2": {"Vzz_1e21_V_per_m2": 0.013, "asymmetry": 0.7, "Vzz_axis": "towards a neighbouring Te", "isotope": "7Li", "quadrupole_coupling_size_MHz": 0.012, "highest_NQR_line_MHz": 0.007}, "Ca": {"Vzz_1e21_V_per_m2": 0.43, "asymmetry": 0.02, "isotope": "43Ca", "quadrupole_coupling_size_MHz": 0.422, "highest_NQR_line_MHz": 0.09}, "Th": {"Vzz_1e21_V_per_m2": -11.5, "asymmetry": 0.34, "isotope": "229Th", "quadrupole_coupling_size_MHz": 861, "highest_NQR_line_MHz": 253}, "Te1": {"Vzz_1e21_V_per_m2": -1.26, "asymmetry": 0.38}, "Te2": {"Vzz_1e21_V_per_m2": -3.53, "asymmetry": 0.02}}}, "ground_state": {"method": "r²SCAN+rVV10", "program": "dft", "energy_above_hull_meV_per_atom": 20, "magnetic_order": "none"}, "run_times": {"this_property": ["r²SCAN+rVV10 single point with electric field gradients (8 atoms, 168 k-points): 29 s on 4 vCPUs (Intel Xeon)."]}}